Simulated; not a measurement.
{"formula": "AlPSe2S2", "space_group": "P1", "property": "electric field gradients and quadrupole couplings", "method": {"name": "r²SCAN+rVV10", "program": "dft", "known_error": "In our tests on 74 crystals, 83 quadrupole couplings of various elements lay typically 10% from the measured ones, and within 25% four times in five, though small ones can be far off."}, "notes": ["The gradients are for atoms at rest. Vzz is the tensor's principal value of largest size. A coupling is the size of eQVzz/h, for the isotope's tabulated quadrupole moment Q (Stone, IAEA, INDC(NDS)-0833, 2021). A site's number counts its element's sites in the structure's order.", "The remaining notes are on the crystal's structure and ground state.", "The gap in r²SCAN+rVV10 is typically 20 to 30% too narrow, by our tests."], "caution": "Some of these results are doubtful; see the notes after them.", "values": {"sites": {"Al": {"Vzz_1e21_V_per_m2": 1.16, "asymmetry": 0.03, "Vzz_axis": "at 64° to its shortest bond (to S)", "isotope": "27Al", "quadrupole_coupling_size_MHz": 4.13, "highest_NQR_line_MHz": 1.24}, "P": {"Vzz_1e21_V_per_m2": 0.44, "asymmetry": 0.86}, "Se1": {"Vzz_1e21_V_per_m2": 44.7, "asymmetry": 0.62}, "Se2": {"Vzz_1e21_V_per_m2": 43.8, "asymmetry": 0.58}, "S1": {"Vzz_1e21_V_per_m2": 18.4, "asymmetry": 0.57, "isotope": "33S", "quadrupole_coupling_size_MHz": 30.9, "highest_NQR_line_MHz": 16.3}, "S2": {"Vzz_1e21_V_per_m2": 18.2, "asymmetry": 0.55, "isotope": "33S", "quadrupole_coupling_size_MHz": 30.6, "highest_NQR_line_MHz": 16.1}}}, "structure": {"cell": {"a": 5.668, "b": 5.675, "c": 5.921, "alpha": 117.32, "beta": 117.57, "gamma": 90.34}, "sites": [["Al", "1a", 0, 0, 0], ["P", "1a", 0.2356, 0.759, 0.4996], ["Se", "1a", 0.3574, 0.4114, 0.2444], ["Se", "1a", 0.5937, 0.1232, 0.7558], ["S", "1a", 0.1418, 0.6549, 0.7442], ["S", "1a", 0.8985, 0.8562, 0.2539]], "relaxed_in": "r²SCAN+rVV10", "starting_structure": "a calculated one from the Open Quantum Materials Database"}, "ground_state": {"method": "r²SCAN+rVV10", "program": "dft", "energy_above_hull_meV_per_atom": 13, "magnetic_order": "none"}, "notes_on_the_results": {"notes": ["By Löwdin's projections, Al's p orbital along the axis of Vzz holds 0.53 electrons, and the two across it 0.56 each on average. These counts move charge from anions to cations, so they compare only between sites with like neighbours, and to about 0.03 electron. In our tests an imbalance of under 0.2 electron followed the gradient poorly.", "Where the asymmetry is near 1, Vzz's sign and axis say little."]}, "run_times": {"this_property": ["r²SCAN+rVV10 single point with electric field gradients (6 atoms, 294 k-points): 10 s on 16 vCPUs (AMD EPYC).", "r²SCAN+rVV10 single point (6 atoms, 294 k-points): 13 s on 16 vCPUs (AMD EPYC).", "Together these used 6.1 vCPU-minutes."]}}